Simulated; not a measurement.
{"material": "amorphous Ta₀.₆Nb₀.₄O₂.₅ on Si₃Ge", "family": "amorphous insulators on silicon, germanium and other cubic channels", "design": {"channel": "Si3Ge", "host": "Ta", "guest": "Nb", "share": 0.4, "nitrogen": 0}, "what": "one periodic stack of amorphous Ta₀.₆Nb₀.₄O₂.₅ and Si₃Ge(001), with two interfaces", "formula": "Nb13Ta19Ge24O96Si64", "method": "A stack is periodic, with two abrupt interfaces on Si₃Ge(001), and has no native oxide, interlayer, hydrogen or fixed charge. The insulator has just enough extra anions to take the electrons of the faces' cut bonds. The channel is an unstrained, ordered cell of eight atoms, and not a random alloy. The insulator was melted and quenched between the faces by the learned potential PET-MAD, with every mass set to 25 u, under restraints that keep the channel whole, its back bonds free of anions, the anions apart and the film unpolarised. Then r²SCAN relaxed it for up to about eight steps at one k-point, with the channel's inner planes held, and lined up the two sides by the potentials at their atoms. The insulator's edges are medians over 6 cells of the glass alone, which PET-MAD quenched and r²SCAN relaxed. They are from PBE0 with 1/ε∞ of exact exchange, in one snapshot of PET-MAD's zero-point and 300 K vibrations. The channel's edges are HSE06's at r²SCAN's lattice, with the valence edge raised as spin–orbit coupling raises r²SCAN's. The code is our DFT code, but for the channel's lattice and spin–orbit shift and the glass's ε∞, which are VASP's.", "check_against_measurements": {"summary": "This method failed its check, against internal photoemission from one group on 12 channels and photoemission from seven groups on silicon. Between channels, a change in the insulator's conduction edge over the channel's valence edge was 0.68 eV off (root mean square), where 0.5 was allowed and predicting no change gives 0.70. A change of insulator was 0.69 eV off for electrons, against 0.64, and 0.87 for holes, against 0.92. Without silica, both were about twice as far off as predicting no change. Against internal photoemission, the conduction edges of insulators other than silica lay 0.5 eV too low on silicon, on average, and 0.5 eV too high on germanium. Barriers for holes were 0.7 eV too high on average, and Al₂O₃'s and HfO₂'s on silicon 0.9 to 2.3 eV too high. Nine of the alloy channels weren't compared, SiGe among them. The channel's gap, which the barrier for electrons subtracts, is unchecked, as are the density, the permittivity and the bonds.", "properties": {}}, "caveats": ["The potential feels no long-range field, and it sets where the ions near the interface end up, and so the interface's dipole. Melting eight pairs again in r²SCAN moved their mean barriers by up to 0.7 eV, and the standard errors leave that out.", "A stack has a gap if r²SCAN gives it over 0.3 eV at its one k-point. The others are averaged in, and the mean is unsound if they are the majority.", "By our own rule, a cell is partly crystallised if its cations' strongest Bragg peak is over half a perfect crystal's. Glassy ones have 0.15 to 0.4 of it, and some lie between.", "The hybrid's gaps of these glasses can miss those of real films by about 2 eV either way. Silica's is 9.9 eV against a measured 8.9 (Afanas'ev and Stesmans, 2000)."], "against_photoemission": "This very pair wasn't compared. In the check's Ta₂O₅ on Si, the barrier for holes is 0.53 eV above one group's measured value. This design may miss by another amount.", "this_stack": {"electron_barrier_ev": 0.567, "hole_barrier_ev": 3.944, "r2scan_gap_at_one_k_point_ev": 0.321}, "mean_of_all_stacks": {"electron_barrier_ev": 0.557, "hole_barrier_ev": 3.958, "percent_with_a_gap": 70.0}, "partly_crystallised": false, "strongest_bragg_peak_of_the_cations": 0.272, "mean_atom_of_the_channel_faces": {"bonds_to_insulator_anions": 2.062, "bonds_to_insulator_cations": 0.0, "bonds_along_the_face": 0.0, "share_with_under_four_bonds": 0.0}, "largest_force_left_ev_angstrom": 0.111, "quench_ps": 13.8, "structure_from_learned_potential": {"lattice_angstrom": [[10.99, 0.0, 0.0], [0.0, 10.99, 0.0], [0.0, 0.0, 33.812]], "sites_fractional": [["Si", 0.9762, 0.9866, 0.4104], ["Si", 0.2847, 0.2846, 0.4125], ["Si", 0.9731, 0.473, 0.4046], ["Si", 0.2832, 0.7702, 0.4139], ["Si", 0.4856, 0.9783, 0.4135], ["Si", 0.7704, 0.2722, 0.4045], ["Si", 0.4943, 0.4856, 0.4065], ["Si", 0.77, 0.7837, 0.4069], ["Ge", 0.1287, 0.3698, 0.3684], ["Si", 0.3807, 0.128, 0.3726], ["Ge", 0.1273, 0.8721, 0.3731], ["Si", 0.3825, 0.6315, 0.3689], ["Ge", 0.6257, 0.3737, 0.3645], ["Si", 0.8817, 0.1288, 0.3666], ["Ge", 0.6212, 0.8793, 0.3669], ["Si", 0.8767, 0.632, 0.3684], ["Si", 0.0043, 0.2495, 0.3252], ["Ge", 0.2508, 0.0036, 0.3291], ["Si", 0.0044, 0.7512, 0.3272], ["Ge", 0.252, 0.505, 0.3271], ["Si", 0.4983, 0.2455, 0.3263], ["Ge", 0.7513, 0.0051, 0.3257], ["Si", 0.5014, 0.7509, 0.3256], ["Ge", 0.7523, 0.5066, 0.3254], ["Si", 0.1236, 0.1264, 0.2844], ["Si", 0.3764, 0.3736, 0.2844], ["Si", 0.1236, 0.6264, 0.2844], ["Si", 0.3764, 0.8736, 0.2844], ["Si", 0.6236, 0.1264, 0.2844], ["Si", 0.8764, 0.3736, 0.2844], ["Si", 0.6236, 0.6264, 0.2844], ["Si", 0.8764, 0.8736, 0.2844], ["Si", 0.9986, 0.0014, 0.2447], ["Si", 0.2514, 0.2486, 0.2447], ["Si", 0.9986, 0.5014, 0.2447], ["Si", 0.2514, 0.7486, 0.2447], ["Si", 0.4986, 0.0014, 0.2447], ["Si", 0.7514, 0.2486, 0.2447], ["Si", 0.4986, 0.5014, 0.2447], ["Si", 0.7514, 0.7486, 0.2447], ["Ge", 0.1236, 0.3736, 0.204], ["Si", 0.3764, 0.1264, 0.204], ["Ge", 0.1236, 0.8736, 0.204], ["Si", 0.3764, 0.6264, 0.204], ["Ge", 0.6236, 0.3736, 0.204], ["Si", 0.8764, 0.1264, 0.204], ["Ge", 0.6236, 0.8736, 0.204], ["Si", 0.8764, 0.6264, 0.204], ["Si", 0.9986, 0.2486, 0.1625], ["Ge", 0.2514, 0.0014, 0.1625], ["Si", 0.9986, 0.7486, 0.1625], ["Ge", 0.2514, 0.5014, 0.1625], ["Si", 0.4986, 0.2486, 0.1625], ["Ge", 0.7514, 0.0014, 0.1625], ["Si", 0.4986, 0.7486, 0.1625], ["Ge", 0.7514, 0.5014, 0.1625], ["Si", 0.1236, 0.1264, 0.1219], ["Si", 0.3764, 0.3736, 0.1219], ["Si", 0.1236, 0.6264, 0.1219], ["Si", 0.3764, 0.8736, 0.1219], ["Si", 0.6236, 0.1264, 0.1219], ["Si", 0.8764, 0.3736, 0.1219], ["Si", 0.6236, 0.6264, 0.1219], ["Si", 0.8764, 0.8736, 0.1219], ["Si", 0.0042, 0.9963, 0.0818], ["Si", 0.2591, 0.2429, 0.0825], ["Si", 0.9994, 0.5017, 0.0855], ["Si", 0.254, 0.7515, 0.0806], ["Si", 0.5004, 0.001, 0.082], ["Si", 0.7542, 0.2454, 0.0819], ["Si", 0.5013, 0.5013, 0.0807], ["Si", 0.7479, 0.7521, 0.0828], ["Ge", 0.1227, 0.3681, 0.049], ["Si", 0.3906, 0.1344, 0.0388], ["Ge", 0.1294, 0.8782, 0.038], ["Si", 0.3864, 0.6332, 0.04], ["Ge", 0.6266, 0.3714, 0.0409], ["Si", 0.8811, 0.1172, 0.0423], ["Ge", 0.6004, 0.851, 0.0424], ["Si", 0.8858, 0.634, 0.0461], ["Si", 0.9937, 0.2621, 0.0067], ["Ge", 0.2789, 0.9969, 0.9964], ["Si", 0.0219, 0.7267, 0.0019], ["Ge", 0.2297, 0.5115, 0.0092], ["Si", 0.5393, 0.2312, 0.9956], ["Ge", 0.7268, 0.9979, 0.0077], ["Si", 0.4517, 0.7458, 0.9826], ["Ge", 0.7904, 0.4799, 0.0077], ["O", 0.1931, 0.7271, 0.703], ["Ta", 0.9263, 0.9076, 0.9261], ["O", 0.1771, 0.1119, 0.5212], ["Ta", 0.6603, 0.1196, 0.4889], ["O", 0.6571, 0.0501, 0.8285], ["Nb", 0.6241, 0.8635, 0.5544], ["Nb", 0.3092, 0.8039, 0.6731], ["O", 0.4527, 0.8044, 0.7033], ["O", 0.7897, 0.8242, 0.5545], ["O", 0.331, 0.7343, 0.7701], ["Ta", 0.646, 0.8579, 0.9171], ["O", 0.9304, 0.0987, 0.9024], ["O", 0.5666, 0.5356, 0.4448], ["O", 0.0261, 0.0361, 0.7088], ["O", 0.4242, 0.4491, 0.5965], ["Nb", 0.42, 0.512, 0.6452], ["Nb", 0.0047, 0.0909, 0.5068], ["O", 0.5056, 0.5749, 0.7929], ["O", 0.3911, 0.6516, 0.9495], ["O", 0.5152, 0.9688, 0.917], ["O", 0.1658, 0.4388, 0.7372], ["O", 0.6542, 0.4011, 0.7494], ["O", 0.0582, 0.2364, 0.8063], ["Ta", 0.1804, 0.8069, 0.7565], ["O", 0.0402, 0.5148, 0.4449], ["O", 0.1445, 0.3187, 0.5702], ["O", 0.3181, 0.4075, 0.6736], ["O", 0.4004, 0.969, 0.8411], ["O", 0.0242, 0.0444, 0.4517], ["O", 0.7885, 0.6217, 0.5098], ["Ta", 0.7804, 0.5522, 0.9044], ["O", 0.6401, 0.4649, 0.8952], ["O", 0.0158, 0.8428, 0.8812], ["Nb", 0.3094, 0.5408, 0.9174], ["Nb", 0.1188, 0.6079, 0.4834], ["O", 0.237, 0.7025, 0.455], ["O", 0.394, 0.4198, 0.8914], ["O", 0.5866, 0.8047, 0.8649], ["O", 0.3277, 0.1698, 0.6928], ["O", 0.2734, 0.0757, 0.9482], ["O", 0.2408, 0.942, 0.6501], ["Ta", 0.0684, 0.5171, 0.7743], ["Ta", 0.4929, 0.7017, 0.7478], ["O", 0.1492, 0.2009, 0.7338], ["Nb", 0.0047, 0.1169, 0.765], ["O", 0.6323, 0.1192, 0.9895], ["O", 0.5569, 0.3362, 0.833], ["O", 0.9987, 0.9142, 0.5242], ["Ta", 0.9751, 0.8755, 0.8242], ["O", 0.2648, 0.4465, 0.9621], ["Nb", 0.9287, 0.7611, 0.5218], ["O", 0.3866, 0.3912, 0.4201], ["O", 0.8628, 0.8936, 0.4198], ["O", 0.351, 0.6696, 0.6398], ["O", 0.1493, 0.7895, 0.8206], ["O", 0.9067, 0.3383, 0.617], ["O", 0.5529, 0.5105, 0.5224], ["O", 0.5835, 0.7626, 0.9598], ["O", 0.0538, 0.6812, 0.7607], ["O", 0.6465, 0.3614, 0.589], ["O", 0.5599, 0.8374, 0.778], ["O", 0.1278, 0.4862, 0.8249], ["O", 0.9155, 0.0382, 0.8224], ["Ta", 0.2065, 0.7446, 0.8725], ["O", 0.8205, 0.085, 0.5005], ["O", 0.8637, 0.1687, 0.754], ["O", 0.3827, 0.8755, 0.4267], ["O", 0.9279, 0.4419, 0.7882], ["O", 0.0711, 0.2963, 0.889], ["Ta", 0.5254, 0.4104, 0.7864], ["O", 0.6713, 0.6672, 0.7326], ["Ta", 0.3528, 0.0278, 0.8962], ["Nb", 0.2808, 0.311, 0.7199], ["O", 0.7808, 0.9467, 0.8879], ["O", 0.1159, 0.1661, 0.6438], ["O", 0.7914, 0.5304, 0.9579], ["O", 0.5545, 0.0272, 0.453], ["O", 0.854, 0.7802, 0.8143], ["O", 0.0226, 0.2626, 0.5012], ["Ta", 0.5199, 0.3711, 0.5484], ["O", 0.9688, 0.1218, 0.5677], ["O", 0.7069, 0.2156, 0.4431], ["O", 0.5955, 0.499, 0.6528], ["O", 0.9068, 0.4896, 0.8746], ["O", 0.977, 0.7268, 0.4708], ["O", 0.3912, 0.3301, 0.7628], ["O", 0.7684, 0.722, 0.9058], ["Ta", 0.9986, 0.3585, 0.841], ["O", 0.8674, 0.3774, 0.4183], ["O", 0.7009, 0.7401, 0.4466], ["O", 0.2408, 0.2528, 0.4569], ["O", 0.8033, 0.4793, 0.6798], ["O", 0.7691, 0.9346, 0.9588], ["O", 0.5569, 0.8472, 0.6008], ["O", 0.0568, 0.9318, 0.7748], ["O", 0.8882, 0.3568, 0.9953], ["Ta", 0.1755, 0.0687, 0.6871], ["O", 0.8048, 0.5756, 0.5973], ["O", 0.1944, 0.0845, 0.8784], ["O", 0.0584, 0.6571, 0.5365], ["O", 0.1184, 0.6202, 0.9928], ["O", 0.3779, 0.8724, 0.9844], ["O", 0.3668, 0.3048, 0.5335], ["O", 0.1914, 0.4697, 0.5034], ["Nb", 0.7662, 0.4445, 0.6207], ["O", 0.1519, 0.6179, 0.9065], ["Ta", 0.0913, 0.1473, 0.9184], ["Ta", 0.6393, 0.6332, 0.4872], ["Nb", 0.5363, 0.3109, 0.8956], ["O", 0.0502, 0.9917, 0.9502], ["O", 0.5553, 0.7528, 0.5158], ["Nb", 0.2009, 0.2821, 0.5117], ["O", 0.0764, 0.2252, 0.9692], ["O", 0.6081, 0.2585, 0.5166], ["O", 0.4285, 0.1803, 0.8858], ["O", 0.3436, 0.6549, 0.8675], ["O", 0.5172, 0.2963, 0.9529], ["O", 0.6002, 0.0198, 0.5327], ["O", 0.2475, 0.9381, 0.7262], ["Nb", 0.7876, 0.1189, 0.8617], ["Ta", 0.6636, 0.5193, 0.7074], ["O", 0.6757, 0.1992, 0.8949], ["Ta", 0.0339, 0.2361, 0.5996], ["Ta", 0.5532, 0.9168, 0.826], ["O", 0.9571, 0.7745, 0.9616], ["O", 0.4779, 0.555, 0.7131], ["O", 0.8487, 0.2667, 0.8449], ["O", 0.2732, 0.8669, 0.9027]]}, "structure_after_r2scan": {"lattice_angstrom": [[10.99, 0.0, 0.0], [0.0, 10.99, 0.0], [0.0, 0.0, 33.812]], "sites_fractional": [["Si", 0.9695, 0.982, 0.4066], ["Si", 0.2765, 0.283, 0.4093], ["Si", 0.9697, 0.4713, 0.4012], ["Si", 0.2773, 0.7682, 0.4104], ["Si", 0.4783, 0.9772, 0.4094], ["Si", 0.7656, 0.2727, 0.4024], ["Si", 0.4869, 0.4833, 0.4038], ["Si", 0.7653, 0.7771, 0.4055], ["Ge", 0.1238, 0.3682, 0.3659], ["Si", 0.3757, 0.128, 0.3711], ["Ge", 0.1225, 0.8703, 0.3712], ["Si", 0.3787, 0.6304, 0.3674], ["Ge", 0.6216, 0.3736, 0.363], ["Si", 0.8763, 0.1278, 0.3656], ["Ge", 0.618, 0.8757, 0.3661], ["Si", 0.8735, 0.6307, 0.3672], ["Si", 0.0006, 0.2461, 0.324], ["Ge", 0.2492, 0.0021, 0.3278], ["Si", 0.0015, 0.7489, 0.326], ["Ge", 0.2506, 0.5034, 0.3258], ["Si", 0.4959, 0.244, 0.3251], ["Ge", 0.7486, 0.0025, 0.3249], ["Si", 0.4992, 0.7489, 0.3245], ["Ge", 0.7511, 0.5051, 0.3244], ["Si", 0.1236, 0.1264, 0.2844], ["Si", 0.3764, 0.3736, 0.2844], ["Si", 0.1236, 0.6264, 0.2844], ["Si", 0.3764, 0.8736, 0.2844], ["Si", 0.6236, 0.1264, 0.2844], ["Si", 0.8764, 0.3736, 0.2844], ["Si", 0.6236, 0.6264, 0.2844], ["Si", 0.8764, 0.8736, 0.2844], ["Si", 0.9986, 0.0014, 0.2447], ["Si", 0.2514, 0.2486, 0.2447], ["Si", 0.9986, 0.5014, 0.2447], ["Si", 0.2514, 0.7486, 0.2447], ["Si", 0.4986, 0.0014, 0.2447], ["Si", 0.7514, 0.2486, 0.2447], ["Si", 0.4986, 0.5014, 0.2447], ["Si", 0.7514, 0.7486, 0.2447], ["Ge", 0.1236, 0.3736, 0.204], ["Si", 0.3764, 0.1264, 0.204], ["Ge", 0.1236, 0.8736, 0.204], ["Si", 0.3764, 0.6264, 0.204], ["Ge", 0.6236, 0.3736, 0.204], ["Si", 0.8764, 0.1264, 0.204], ["Ge", 0.6236, 0.8736, 0.204], ["Si", 0.8764, 0.6264, 0.204], ["Si", 0.9986, 0.2486, 0.1625], ["Ge", 0.2514, 0.0014, 0.1625], ["Si", 0.9986, 0.7486, 0.1625], ["Ge", 0.2514, 0.5014, 0.1625], ["Si", 0.4986, 0.2486, 0.1625], ["Ge", 0.7514, 0.0014, 0.1625], ["Si", 0.4986, 0.7486, 0.1625], ["Ge", 0.7514, 0.5014, 0.1625], ["Si", 0.1236, 0.1264, 0.1219], ["Si", 0.3764, 0.3736, 0.1219], ["Si", 0.1236, 0.6264, 0.1219], ["Si", 0.3764, 0.8736, 0.1219], ["Si", 0.6236, 0.1264, 0.1219], ["Si", 0.8764, 0.3736, 0.1219], ["Si", 0.6236, 0.6264, 0.1219], ["Si", 0.8764, 0.8736, 0.1219], ["Si", 0.9993, 0.9994, 0.0814], ["Si", 0.256, 0.245, 0.0823], ["Si", 0.9975, 0.502, 0.0845], ["Si", 0.2516, 0.7513, 0.08], ["Si", 0.5027, 0.9992, 0.0821], ["Si", 0.7519, 0.2462, 0.0809], ["Si", 0.5001, 0.4996, 0.0804], ["Si", 0.7466, 0.7534, 0.082], ["Ge", 0.1157, 0.3644, 0.0469], ["Si", 0.3863, 0.1299, 0.0401], ["Ge", 0.1192, 0.8757, 0.038], ["Si", 0.3795, 0.6259, 0.0388], ["Ge", 0.6204, 0.3688, 0.0389], ["Si", 0.8752, 0.1164, 0.0395], ["Ge", 0.5956, 0.8468, 0.0405], ["Si", 0.8786, 0.6305, 0.044], ["Si", 0.9857, 0.2628, 0.004], ["Ge", 0.2765, 0.9864, 0.001], ["Si", 0.0133, 0.7257, 0.0003], ["Ge", 0.2168, 0.5124, 0.0082], ["Si", 0.526, 0.226, 0.9952], ["Ge", 0.7132, 0.0006, 0.0064], ["Si", 0.4344, 0.7341, 0.9817], ["Ge", 0.783, 0.4759, 0.0056], ["O", 0.1389, 0.7123, 0.6982], ["Ta", 0.9026, 0.906, 0.9253], ["O", 0.1603, 0.1058, 0.5176], ["Ta", 0.6479, 0.1191, 0.4852], ["O", 0.6159, 0.0354, 0.8261], ["Nb", 0.6175, 0.8591, 0.5519], ["Nb", 0.259, 0.7918, 0.671], ["O", 0.4045, 0.7919, 0.7013], ["O", 0.7824, 0.813, 0.5529], ["O", 0.2765, 0.7133, 0.7655], ["Ta", 0.623, 0.8472, 0.9153], ["O", 0.8885, 0.0988, 0.8977], ["O", 0.5584, 0.5305, 0.4427], ["O", 0.9762, 0.0167, 0.7047], ["O", 0.3934, 0.4477, 0.5934], ["Nb", 0.3776, 0.5004, 0.6429], ["Nb", 0.9919, 0.0819, 0.5024], ["O", 0.451, 0.5584, 0.7888], ["O", 0.3686, 0.6514, 0.9452], ["O", 0.4907, 0.9568, 0.9132], ["O", 0.0991, 0.4156, 0.7262], ["O", 0.5958, 0.3814, 0.7469], ["O", 0.0054, 0.2293, 0.7986], ["Ta", 0.1266, 0.7889, 0.7531], ["O", 0.0487, 0.5092, 0.4397], ["O", 0.1167, 0.3086, 0.5674], ["O", 0.274, 0.3903, 0.669], ["O", 0.36, 0.9554, 0.842], ["O", 0.0192, 0.0413, 0.4476], ["O", 0.7802, 0.6104, 0.508], ["Ta", 0.7444, 0.5408, 0.9017], ["O", 0.603, 0.4554, 0.8928], ["O", 0.9836, 0.8398, 0.8786], ["Nb", 0.2783, 0.5423, 0.9157], ["Nb", 0.1126, 0.6057, 0.4801], ["O", 0.231, 0.7004, 0.4518], ["O", 0.3586, 0.4171, 0.8895], ["O", 0.5564, 0.7913, 0.8637], ["O", 0.2792, 0.1547, 0.6902], ["O", 0.2774, 0.058, 0.9523], ["O", 0.193, 0.9273, 0.6464], ["Ta", 0.0076, 0.4996, 0.7642], ["Ta", 0.4436, 0.6903, 0.7457], ["O", 0.0997, 0.1795, 0.7297], ["Nb", 0.9513, 0.1016, 0.7607], ["O", 0.6219, 0.1188, 0.9844], ["O", 0.5073, 0.3241, 0.8314], ["O", 0.9794, 0.9058, 0.5167], ["Ta", 0.9302, 0.8669, 0.8226], ["O", 0.2453, 0.4463, 0.9599], ["Nb", 0.9155, 0.7491, 0.5186], ["O", 0.3789, 0.3889, 0.4169], ["O", 0.8586, 0.8877, 0.4174], ["O", 0.3088, 0.6583, 0.638], ["O", 0.1023, 0.7774, 0.8168], ["O", 0.8727, 0.3325, 0.6119], ["O", 0.5386, 0.5043, 0.5209], ["O", 0.565, 0.7508, 0.9578], ["O", 0.9991, 0.6668, 0.7545], ["O", 0.6109, 0.3402, 0.5892], ["O", 0.5031, 0.823, 0.7774], ["O", 0.0754, 0.4711, 0.8132], ["O", 0.8713, 0.0304, 0.8162], ["Ta", 0.1695, 0.7419, 0.8692], ["O", 0.81, 0.0847, 0.4941], ["O", 0.8142, 0.156, 0.7463], ["O", 0.3752, 0.8751, 0.4226], ["O", 0.866, 0.4316, 0.7809], ["O", 0.0228, 0.2982, 0.8805], ["Ta", 0.4696, 0.3933, 0.7847], ["O", 0.6206, 0.6516, 0.7315], ["Ta", 0.3227, 0.0181, 0.9006], ["Nb", 0.2283, 0.2963, 0.7153], ["O", 0.7562, 0.933, 0.883], ["O", 0.0729, 0.1534, 0.6412], ["O", 0.7662, 0.5182, 0.9545], ["O", 0.5462, 0.0258, 0.4493], ["O", 0.8145, 0.7668, 0.8114], ["O", 0.0077, 0.2581, 0.4959], ["Ta", 0.4975, 0.3639, 0.5459], ["O", 0.945, 0.1153, 0.5624], ["O", 0.6949, 0.2195, 0.4403], ["O", 0.5519, 0.4752, 0.6518], ["O", 0.8616, 0.4821, 0.8668], ["O", 0.9653, 0.7095, 0.4672], ["O", 0.3334, 0.3195, 0.7591], ["O", 0.7378, 0.7099, 0.9027], ["Ta", 0.9431, 0.3516, 0.8333], ["O", 0.863, 0.3782, 0.4159], ["O", 0.6964, 0.7321, 0.4453], ["O", 0.2288, 0.2525, 0.4538], ["O", 0.7572, 0.4652, 0.6799], ["O", 0.7464, 0.9306, 0.955], ["O", 0.5469, 0.8465, 0.5974], ["O", 0.0084, 0.9167, 0.7712], ["O", 0.8838, 0.3587, 0.99], ["Ta", 0.1261, 0.0525, 0.6839], ["O", 0.7502, 0.5623, 0.5975], ["O", 0.1653, 0.0912, 0.8824], ["O", 0.051, 0.6584, 0.5339], ["O", 0.1146, 0.6261, 0.9881], ["O", 0.3621, 0.8606, 0.9828], ["O", 0.346, 0.2984, 0.5312], ["O", 0.1766, 0.4652, 0.5022], ["Nb", 0.7269, 0.4278, 0.6209], ["O", 0.119, 0.6136, 0.9028], ["Ta", 0.045, 0.1582, 0.9134], ["Ta", 0.6298, 0.6247, 0.4856], ["Nb", 0.4952, 0.304, 0.8954], ["O", 0.0214, 0.0019, 0.9463], ["O", 0.5493, 0.7487, 0.5129], ["Nb", 0.1795, 0.279, 0.508], ["O", 0.0636, 0.231, 0.9638], ["O", 0.587, 0.2555, 0.513], ["O", 0.394, 0.1713, 0.885], ["O", 0.3083, 0.6565, 0.8631], ["O", 0.49, 0.2888, 0.9522], ["O", 0.5973, 0.0141, 0.5291], ["O", 0.1989, 0.9179, 0.7217], ["Nb", 0.7433, 0.1073, 0.8588], ["Ta", 0.6136, 0.5024, 0.7065], ["O", 0.6375, 0.1903, 0.8916], ["Ta", 0.0019, 0.2295, 0.5958], ["Ta", 0.5096, 0.9021, 0.8262], ["O", 0.9452, 0.7762, 0.9599], ["O", 0.4291, 0.5457, 0.7084], ["O", 0.7982, 0.2543, 0.8378], ["O", 0.2314, 0.8638, 0.9012]]}, "definitions": "The barrier for holes is the channel's valence edge less the insulator's, and that for electrons is the insulator's conduction edge less the channel's. By our own rule, the glass's valence edge passes over one filled level for every 20 anions, which in oxides usually puts it 0.2 to 0.7 eV under the highest, and with nitrogen can put it further. Its conduction edge passes over up to as many empty levels that are spread over fewer than ten atoms.", "run_times": ["r²SCAN and HSE06 on the channel's crystal in our DFT code (8 atoms): 120 s on 16 vCPUs (Intel Xeon).", "melt, quench and vibrations of the glass with PET-MAD, 6 runs (98 atoms): 1,461 to 2,230 s each on 4 vCPUs (AMD EPYC).", "r²SCAN relaxation of the glass in our DFT code, 6 runs (98 atoms): 199 to 407 s each on 16 vCPUs (AMD EPYC).", "levels of the glass in our DFT code, once with HSE06 and twice with dielectric-dependent PBE0, 6 runs (98 atoms): 219 to 662 s each on 16 vCPUs (AMD EPYC, Intel Xeon).", "melt and quench of the insulator on the channel with PET-MAD, 10 runs (216 atoms): 791 to 1,218 s each on 16 vCPUs (AMD EPYC, Intel Xeon).", "r²SCAN relaxation of the stack in our DFT code, 10 runs (216 atoms): 225 to 637 s each on 16 vCPUs (AMD EPYC, Intel Xeon)."]}